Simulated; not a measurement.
{"formula": "C13H17NO3SSe2", "space_group": "P-1", "property": "band gap", "method": {"name": "HSE06, without phonons or spin–orbit coupling, but for the values that name the coupling", "program": "dft", "known_error": ""}, "notes": ["Coordinates of k are in the reciprocal axes of the conventional cell."], "values": {"band_gap_eV": 2.66, "gap_type": "indirect, but nearly direct", "valence_top_at": "zone-boundary point k = (0, 0.5, −0.5)", "conduction_bottom_at": "zone-boundary point k = (0.5, 0, −0.5)", "least_direct_gap_eV": 2.67, "least_direct_gap_at": "zone-boundary point k = (0.5, 0, −0.5)", "band_gap_with_spin_orbit_eV": 2.66}, "structure": {"cell": {"a": 6.242, "b": 10.452, "c": 11.464, "alpha": 99.47, "beta": 97.97, "gamma": 97.19}, "sites": [["C", "2i", 0.0072, 0.407, 0.3557], ["C", "2i", 0.0281, 0.2298, 0.9671], ["C", "2i", 0.0364, 0.2355, 0.4734], ["C", "2i", 0.0797, 0.7849, 0.1635], ["C", "2i", 0.134, 0.8099, 0.9527], ["C", "2i", 0.1313, 0.3434, 0.4307], ["C", "2i", 0.1892, 0.8046, 0.558], ["C", "2i", 0.2166, 0.6374, 0.6773], ["C", "2i", 0.1761, 0.1635, 0.5484], ["C", "2i", 0.2681, 0.7062, 0.1724], ["C", "2i", 0.3163, 0.7422, 0.6337], ["C", "2i", 0.3416, 0.7464, 0.9685], ["C", "2i", 0.4372, 0.7572, 0.1011], ["H", "2i", 0.0413, 0.2439, 0.7819], ["H", "2i", 0.0538, 0.7859, 0.8592], ["H", "2i", 0.0831, 0.4898, 0.3225], ["H", "2i", 0.0778, 0.0952, 0.5894], ["H", "2i", 0.1582, 0.1681, 0.9725], ["H", "2i", 0.1814, 0.9163, 0.9738], ["H", "2i", 0.1785, 0.5471, 0.9294], ["H", "2i", 0.2053, 0.6028, 0.1344], ["H", "2i", 0.266, 0.8865, 0.5237], ["H", "2i", 0.2209, 0.3745, 0.0787], ["H", "2i", 0.273, 0.1063, 0.4929], ["H", "2i", 0.3056, 0.3775, 0.4564], ["H", "2i", 0.2898, 0.2313, 0.6189], ["H", "2i", 0.3417, 0.7114, 0.2654], ["H", "2i", 0.4912, 0.7739, 0.659], ["H", "2i", 0.4641, 0.7962, 0.9249], ["H", "2i", 0.4205, 0.2934, 0.8904], ["O", "2i", 0.1216, 0.3654, 0.003], ["O", "2i", 0.3002, 0.4225, 0.7486], ["O", "2i", 0.4035, 0.3848, 0.2153], ["N", "2i", 0.3076, 0.6065, 0.9118], ["Se", "2i", 0.1983, 0.9706, 0.233], ["Se", "2i", 0.4536, 0.0574, 0.8233], ["S", "2i", 0.3687, 0.5621, 0.78]], "relaxed_in": "r²SCAN+rVV10", "starting_structure": "a measured one from the Crystallography Open Database"}, "ground_state": {"method": "r²SCAN+rVV10", "program": "dft", "energy_above_hull_meV_per_atom": 180, "band_gap_eV": 1.82, "magnetic_order": "none"}, "notes_on_the_results": {"notes": ["Spin–orbit coupling doesn't change the gap in r²SCAN on this structure, and so is taken not to change HSE06's.", "The remaining notes are on the crystal's structure and ground state.", "Its volume ends 6% smaller than in the measured structure from which it began. The calculation leaves out thermal and zero-point expansion."]}, "run_times": {"this_property": ["HSE06 single point with band energies (74 atoms, 12 k-points, bands at 6 k-points): 50 s on 32 vCPUs (Intel Xeon).", "r²SCAN single point, 2 runs (74 atoms): 18 s (16 k-points) and 38 s (72 k-points) on 16 vCPUs (Intel Xeon).", "r²SCAN single point with band energies, 2 runs (74 atoms, 16 k-points): 54 s (bands at 39 k-points) and 1.7 min (bands at 68 k-points) on 16 vCPUs (Intel Xeon).", "r²SCAN+SOC single point with band energies (74 atoms, 16 k-points, with a search for the band edges over many further k-points): 3.4 min on 16 vCPUs (Intel Xeon).", "Together these used 2.3 vCPU-hours.", "Of these, the runs added for a study of the band edges with spin–orbit coupling (methods run: r²SCAN, r²SCAN+SOC) used 1.9 vCPU-hours.", "A calculation may also rest on runs that weren't added for it."]}}